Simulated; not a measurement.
{"step": "CCN* → CN* + C*", "face": "NbSi₂(10-12)", "about": "Part of a survey of atoms and small clusters of C, B, Si and P, some with N or O, which a precursor or co-reactant might leave in the thermal atomic layer deposition of NbSi2 on itself. The slab was cut from the crystal at rev-vdW-DF2's lattice (a = 4.810, c = 6.607 Å), and is 7.6 Å thick, with its lowest 52% of atoms held and Si outermost. In rev-vdW-DF2 it had the lowest surface energy, by only 1 to 3%, of 24 endings of 6 low-index faces that aren't polar, each in its smallest cell, at chemical potentials midway between those of the film's equilibria with its two neighbouring solids. In rev-vdW-DF2's tests of this slab with Cl, CO and an adatom, a finer k-mesh than the energies' moved an energy of adsorption by up to 0.006 eV (0.5%), a wider cell (where the site was the same) by 0.01 eV (1.0%), and more held layers by 0.03 eV (2.5%), where the percentages are of those energies' mean size.", "method": "Plane-wave PAW DFT in our DFT code. rev-vdW-DF2 made the structures and vibrations, from starts that learned potentials proposed, and r²SCAN+rVV10, optB88-vdW and RPBE are single points on those structures. optB88-vdW is close kin to rev-vdW-DF2, so their agreement shows little, and RPBE has no dispersion, so it binds large fragments too weakly. A star marks what is adsorbed. Each fragment is alone in its cell on a clean face, where a film that grows is crowded and rough. Energies are electronic, with no zero-point energy unless they say so. The slab is Nb27Si60, with its lowest 45 atoms held, in a cell of 1.53 nm² by 22.5 Å, with a dipole correction. Its k-mesh is 2×2 shifted for structures and 3×3 shifted for energies, which are extrapolated from a Gaussian smearing of 0.2 eV. Each energy had a search for lower electronic states. rev-vdW-DF2's also tested for a magnet, and the other methods have spin only where it found one. Wavenumbers are with the slab held still, so by the reduced mass the stretch of a bond to one of its atoms is too low, by up to about half where that atom is much the lighter. Reactants and products are each at their lowest found, and apart, from runs that aren't among those timed here. Atoms count as bonded within 1.22 times the sum of their covalent radii plus 0.1 Å, and hollows of different stacking aren't told apart.", "search": "The learned potential PET-MAD began 18 scans and 40 guesses with the bonds half made, and refined the lowest, which it also tried at 24 other places. Another learned potential climbed from 32 copies of the lowest tops. DFT tried 3 of the lowest paths, and a lower one may exist. Moves between sites and conformers are taken to be faster than the step. One calculator jumped between all these structures, which is the likely cause of any warning on its trajectory's energy.", "known_errors": ["Against 15 barriers of small molecules on Ru, Rh, Ir and NiAl, derived from measurements (three are those of functionals that match molecular beams, one of them RPBE), the mean absolute error was 0.41 eV (46% of the mean size) in rev-vdW-DF2, 0.50 (55%) in r²SCAN+rVV10, 0.35 (39%) in optB88-vdW and 0.16 (18%) in RPBE. On average rev-vdW-DF2 put the 7 from the gas 0.56 eV (77%) too low, the 5 splittings on the surface 0.29 eV (31%) too low and the 3 recombinations 0.28 eV (22%) too high. In rev-vdW-DF2, 29 differences between them of over 0.2 eV (0.87 on average) were 58% off, and 86% had the right sign. So rev-vdW-DF2 missed our pass mark (0.2 eV and 25%, with differences under 50% off and 85% right in sign). RPBE met it. Trends between faces are barely tested. No measured case had a halogen, a precursor or a large ligand, or was on Mo or a silicide.", "No measured case had B, Si, P, a bare cluster or a C–C scission, and the error in an energy of formation grows with each atom.", "A random 162 steps were searched again on PET-MAD alone, about three times as hard and from another seed. In rev-vdW-DF2 its top was over 0.1 eV lower (about 14% of a typical barrier) in 24, and that much higher in 11. Only 10 of the lower ones were converged saddles that lead to the products, and those were at most 0.5 eV lower.", "As a test of the program alone, VASP made r²SCAN+rVV10 single points on the same structures for 1099 steps of smaller fragments without spin. Its barriers differed from our DFT code's by a mean 0.004 eV (0.6% of their mean size), and by at most 0.03."], "outcome": "The top is a saddle that was converged on DFT's forces, with a negative curvature along its mode. DFT relaxations from its two sides gave the structures before and after it. Those could stop at 0.05 eV/Å, so either may be a shelf and no true minimum.", "top_above_the_reactants_eV": {"rev-vdW-DF2": 1.45, "r²SCAN+rVV10": 1.62, "optB88-vdW": 1.47, "RPBE": 1.44, "range": "0.18 eV, 12% of their mean size (0.17 eV without RPBE)"}, "reaction_energy_eV": {"rev-vdW-DF2": 0.63, "r²SCAN+rVV10": 0.76, "optB88-vdW": 0.66, "RPBE": 0.6, "range": "0.16 eV, 24% of their mean size (0.13 eV without RPBE)", "signs": "agree"}, "rates": {"about": "By transition-state theory, at kT/h over the highest in free energy of the top and the two sides, with no tunnelling, diffusion or count of equivalent paths. Where two fragments meet, a constant is per site, and is to be multiplied by both coverages. The adsorbate's atoms vibrate harmonically on a rigid slab, with imaginary modes and those under 50 cm⁻¹ raised to that, which understates the entropy of what is loosely bound.", "°C": [200, 300, 400], "forward": {"rev-vdW-DF2_zero_point_change_to_the_top_eV": -0.07, "rev-vdW-DF2_prefactor_over_the_top_at_300_°C_per_s": "1.8e+13", "log10_rate_constant_per_s": {"rev-vdW-DF2": [-1.6, 1.0, 2.9], "r²SCAN+rVV10": [-3.4, -0.4, 1.7], "optB88-vdW": [-1.7, 0.9, 2.8], "RPBE": [-1.4, 1.2, 3.0], "range": [2.0, 1.6, 1.3], "range_without_RPBE": [1.8, 1.4, 1.2]}}, "backward": {"rev-vdW-DF2_zero_point_change_to_the_top_eV": -0.02, "rev-vdW-DF2_prefactor_over_the_top_at_300_°C_per_s": "7.4e+12", "log10_rate_constant_per_s": {"rev-vdW-DF2": [4.2, 5.8, 6.8], "r²SCAN+rVV10": [3.8, 5.4, 6.6], "optB88-vdW": [4.4, 5.9, 7.0], "RPBE": [4.1, 5.6, 6.7], "range": [0.6, 0.5, 0.4], "range_without_RPBE": [0.6, 0.5, 0.4]}}}, "in_rev-vdW-DF2": {"apart": {"CCN*": "C to 1 Nb and 2 Si; C to 2 Nb; N to 2 Nb and 1 Si", "C*": "C to 3 Nb and 3 Si", "CN*": "C to 2 Nb; N to 1 Nb and 1 Si"}, "along_the_path": {"before": {"eV_against_the_top_on_the_structures_mesh": -0.76, "parting_C1–C2_Å": 1.38, "bonded": "C to 2 Nb and 1 Si; C to 2 Nb; N to 1 Nb and 1 Si"}, "top": {"eV_against_the_top_on_the_structures_mesh": 0.0, "parting_C1–C2_Å": 1.97, "bonded": "C to 2 Nb and 1 Si; C to 2 Nb; N to 1 Nb and 1 Si"}, "after": {"eV_against_the_top_on_the_structures_mesh": -0.15, "parting_C1–C2_Å": 2.48, "bonded": "C to 2 Nb and 1 Si; C to 2 Nb; N to 1 Nb and 1 Si"}}, "at_the_top": {"bonds_to_the_slab_Å": {"C1–Si(s)": [1.82], "C1–Nb(s)": [2.09, 2.23], "C2–Nb(s)": [2.09, 2.43], "N3–Si(s)": [1.85], "N3–Nb(s)": [2.35]}, "own_bonds_Å": {"C2–N3": 1.27}, "bader_charge_e": -2.66, "bader_charges_e": {"C1": -1.41, "C2": 0.32, "N3": -1.56}, "work_function_eV": {"clean": 4.98, "with_it": 4.95}, "d_band_centre_of_the_bonded_atoms_when_clean_eV": 0.61, "largest_move_of_a_slab_atom_Å": 1.12, "wavenumbers_cm-1": "329i 274 312 374 392 479 512 758 1459", "structure_Å": "C1 0.00 0.00 -0.20; C2 1.55 -1.03 0.44; N3 1.54 -2.18 0.97; Nb(s) -1.07 1.48 -1.48; Nb(s) 1.86 0.37 -1.08; Si(s) -1.52 -0.99 -0.02; Nb(s) 3.19 -2.42 -0.70; Si(s) 0.77 -3.57 0.03"}}, "notes_on_the_results": {"doubts": ["CCN* moves an atom of the slab by 1.07 Å, so it doesn't simply lie on the face as that was cut.", "The top moves an atom of the slab by 1.12 Å, so it doesn't simply lie on the face as that was cut."]}, "run_times": ["a search for a fragment's poses with the learned potential PET-MAD (90 atoms): 403 s on 16 vCPUs (AMD EPYC).", "a search for a step's saddles with the learned potential PET-MAD (90 atoms): 393 s on 16 vCPUs (Intel Xeon).", "rev-vdW-DF2 search for a saddle and its ends in our DFT code, with the learned potential PET-MAD choosing the steps, 2 runs (90 atoms): 312 to 446 s each on 16 vCPUs (AMD EPYC).", "rev-vdW-DF2 relaxation of a slab in our DFT code (87 atoms): 33 s on 16 vCPUs (AMD EPYC).", "rev-vdW-DF2 single point on a slab in our DFT code, with a search for lower electronic states, 3 runs (87 to 90 atoms): 16 to 234 s each on 16 vCPUs (AMD EPYC).", "r²SCAN+rVV10 single point on a slab in our DFT code, with a search for lower electronic states, 2 runs (87 to 90 atoms): 126 to 393 s each on 16 vCPUs (AMD EPYC, Intel Xeon).", "optB88-vdW single point on a slab in our DFT code, with a search for lower electronic states, 2 runs (87 to 90 atoms): 36 to 150 s each on 16 vCPUs (AMD EPYC, Intel Xeon).", "RPBE single point on a slab in our DFT code, with a search for lower electronic states, 2 runs (87 to 90 atoms): 31 to 51 s each on 16 vCPUs (AMD EPYC, Intel Xeon).", "searches for saddles and their ends with a learned potential, and not DFT (90 atoms): 10 s on one shared H100.", "rev-vdW-DF2 force constants of an adsorbate by finite differences in our DFT code (90 atoms): 739 s on 16 vCPUs (Intel Xeon)."]}